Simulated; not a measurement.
{"material": "amorphous Al₆₀Mg₃₃Si₇ oxide", "family": "amorphous high-κ oxides", "design": {"base": "Al", "second": "Mg", "second_percent": 33, "third": "Si", "third_percent": 7, "fourth": null, "fourth_percent": 0, "nitrogen": 0}, "nominal_atomic_percent": {"Al": 25.32, "Mg": 13.92, "O": 57.81, "Si": 2.95}, "method": "One cell of this glass, which learned potentials quenched from the melt and DFT then relaxed. One cell's values scatter about the glass's. Springs kept the hot anions from pairing. So fast a quench leaves more disorder than a real glass has, and the composition may really crystallise or unmix. VASP then calculated the cells in r²SCAN+rVV10 at one k-point, without spin. A cell counts as relaxed if no force is over 0.15 eV/Å. A learned potential proposes how the ions follow a strain or a field, and directions in which it slides are pinned. That can leave one cell's modulus a fifth too high. The moduli are Voigt's averages, an upper bound. Neighbours are counted within 1.32 times the cation's usual distance to its three nearest anions, and their means are over the cations. The mean bond length averages each kind of bond's median. The formation energy is from the elements' crystals and molecules, whose runs had their own cutoff and k-meshes, with no correction. The electrons' responses are plain r²SCAN's. The spectrum is of independent electrons on a finer mesh, with the empty bands raised by HSE06's shift. Tauc's line is fitted where α is 30,000 to 200,000 per cm, and no gap is given where it ends well below the cells' lowest transitions. The index is at 633 nm, from ε∞ in a finite field, with that spectrum's dispersion.", "check_against_measurements": {"summary": "Against measurements on dense films and bulk glasses of oxides and oxynitrides, this method's mean error, and its root-mean-square error in a change, were: density 1% low and 5% (45 cases); Young's modulus 18% low and 21% (29 cases); index 1% high and 3% (34 cases); dielectric constant κ 3% low and 37% (76 cases); Tauc gap 13% low and 23% (31 cases, and 1 with no value). Over amorphous materials of all sorts, they were 1% high and 2% for 50 bond lengths, and 1% high and 13% for 53 coordination numbers. No formation energy or thermal conductivity was compared.", "properties": {"density": {"bar": "met", "least_change_taken_as_resolved": "12%"}, "Young's modulus": {"bar": "missed, with an error in a change of 21% (23% among films), against a bar of 11% and 64% for predicting no change", "least_change_taken_as_resolved": "26%"}, "refractive index": {"bar": "missed, with an error in a change of 4.1% among films, against a bar of 3.5% and 19% for predicting no change", "least_change_taken_as_resolved": "7%"}, "dielectric constant κ": {"bar": "missed, with an error in a change of 37% (45% among films), against a bar of 15% and 90% for predicting no change", "least_change_taken_as_resolved": "57%"}, "Tauc gap": {"bar": "missed, with an error in a change of 23%, against a bar of 9% and 39% for predicting no change", "least_change_taken_as_resolved": "26%"}, "mean bond length": {"bar": "missed, with an error in a change of 2.7% among films, against a bar of 2% and 22% for predicting no change", "least_change_taken_as_resolved": "4%"}, "mean coordination number": {"bar": "missed, with an error in a change of 13% (15% among films), against a bar of 10% and 69% for predicting no change", "least_change_taken_as_resolved": "17%"}}}, "atoms_in_the_cell": {"Al": 26, "Mg": 14, "O": 59, "Si": 3}, "density_g_per_cm3": 2.984, "youngs_modulus_gpa": 139.353, "mean_coordination": 4.605, "mean_bond_length_angstrom": 1.873, "formation_energy_ev_per_atom": -3.116, "bulk_modulus_gpa": 96.499, "shear_modulus_gpa": 55.329, "failures": [], "structure_from_the_learned_potential": {"cubic_cell_side_angstrom": 10.494, "positions_angstrom": {"Al": [[10.474, 2.872, 4.491], [1.828, 5.969, 0.552], [9.164, 1.341, 6.445], [9.508, 9.646, 1.61], [0.3, 5.697, 8.696], [9.456, 6.674, 0.426], [2.514, 3.456, 2.13], [7.046, 3.139, 6.718], [8.643, 3.95, 0.489], [7.775, 7.76, 7.322], [6.992, 1.071, 0.709], [1.433, 7.836, 3.582], [1.906, 10.312, 2.108], [5.609, 4.527, 4.857], [9.664, 2.798, 8.773], [8.147, 8.219, 4.231], [5.148, 2.829, 9.519], [1.706, 2.47, 6.978], [2.254, 3.336, 9.59], [4.492, 1.084, 3.108], [0.056, 10.337, 4.362], [5.627, 3.216, 1.854], [5.752, 9.732, 5.878], [4.447, 1.646, 6.226], [4.0, 10.383, 0.246], [0.066, 4.98, 2.994]], "Mg": [[5.918, 10.001, 8.668], [4.297, 6.157, 2.661], [9.553, 1.946, 1.982], [10.266, 8.371, 6.463], [3.432, 5.154, 7.773], [1.279, 8.686, 10.36], [1.312, 5.595, 5.716], [8.845, 5.341, 6.438], [2.768, 10.097, 5.314], [7.602, 0.748, 3.86], [6.601, 5.351, 9.173], [7.937, 4.873, 3.668], [0.754, 1.169, 10.393], [7.111, 7.106, 1.54]], "O": [[1.285, 8.615, 1.98], [0.261, 7.085, 9.779], [8.616, 7.51, 5.772], [2.953, 6.557, 6.379], [7.206, 4.569, 5.561], [5.428, 0.57, 7.154], [1.892, 5.076, 9.425], [9.576, 1.481, 3.89], [9.531, 2.361, 0.027], [7.724, 6.795, 3.305], [1.972, 2.677, 0.661], [6.013, 4.392, 3.116], [6.912, 9.485, 4.524], [0.327, 0.503, 1.72], [4.631, 0.602, 4.755], [5.253, 1.082, 10.223], [7.55, 1.68, 5.742], [3.657, 3.097, 8.604], [5.225, 7.033, 1.144], [9.122, 3.981, 2.234], [3.745, 10.428, 2.012], [7.509, 10.447, 9.764], [7.932, 5.656, 0.374], [6.398, 8.754, 7.247], [6.068, 1.453, 2.402], [2.788, 1.203, 6.536], [1.157, 8.792, 5.071], [4.25, 8.739, 5.689], [8.218, 0.396, 1.787], [9.706, 4.522, 9.438], [1.746, 0.35, 3.803], [0.281, 2.142, 6.025], [1.0, 2.426, 8.66], [4.794, 6.289, 9.075], [7.152, 2.888, 0.701], [2.286, 10.372, 10.482], [8.998, 8.803, 8.129], [3.177, 7.488, 3.73], [3.935, 2.723, 2.804], [1.11, 3.474, 3.23], [0.096, 6.25, 7.086], [4.912, 6.117, 4.732], [2.105, 4.105, 6.649], [9.295, 0.995, 8.227], [2.815, 7.365, 0.052], [0.795, 6.282, 3.929], [6.376, 3.46, 8.414], [4.743, 8.965, 9.935], [2.788, 5.175, 1.81], [8.724, 8.132, 1.014], [10.133, 9.914, 10.165], [7.771, 6.177, 7.948], [4.81, 3.81, 0.425], [5.126, 3.227, 5.928], [8.811, 3.258, 7.28], [0.227, 5.809, 1.383], [9.716, 10.244, 5.91], [9.488, 9.184, 3.41], [9.737, 4.473, 4.656]], "Si": [[8.956, 10.114, 9.069], [4.428, 7.353, 10.244], [3.833, 7.249, 5.234]]}}, "structure_relaxed_by_dft": {"cubic_cell_side_angstrom": 10.483, "positions_angstrom": {"Al": [[10.471, 2.871, 4.492], [1.822, 5.967, 0.556], [9.153, 1.341, 6.445], [9.5, 9.643, 1.608], [0.301, 5.69, 8.689], [9.448, 6.672, 0.423], [2.515, 3.458, 2.132], [7.034, 3.125, 6.709], [8.631, 3.95, 0.484], [7.766, 7.75, 7.306], [6.995, 1.077, 0.699], [1.437, 7.827, 3.578], [1.907, 10.313, 2.109], [5.598, 4.515, 4.845], [9.657, 2.791, 8.767], [8.144, 8.213, 4.223], [5.137, 2.81, 9.491], [1.705, 2.466, 6.977], [2.267, 3.334, 9.592], [4.488, 1.088, 3.108], [0.057, 10.328, 4.369], [5.619, 3.212, 1.839], [5.752, 9.738, 5.87], [4.431, 1.648, 6.23], [3.996, 10.373, 0.235], [0.056, 4.982, 2.994]], "Mg": [[5.91, 9.996, 8.659], [4.301, 6.152, 2.661], [9.548, 1.95, 1.982], [10.259, 8.357, 6.465], [3.434, 5.148, 7.757], [1.285, 8.68, 10.361], [1.312, 5.591, 5.712], [8.831, 5.324, 6.43], [2.763, 10.085, 5.316], [7.601, 0.742, 3.85], [6.595, 5.34, 9.158], [7.924, 4.867, 3.668], [0.752, 1.17, 10.382], [7.108, 7.093, 1.539]], "O": [[1.281, 8.616, 1.982], [0.272, 7.079, 9.772], [8.614, 7.503, 5.762], [2.941, 6.562, 6.38], [7.196, 4.553, 5.55], [5.418, 0.579, 7.153], [1.891, 5.069, 9.42], [9.566, 1.484, 3.888], [9.515, 2.353, 0.029], [7.727, 6.784, 3.301], [1.963, 2.672, 0.669], [6.001, 4.395, 3.101], [6.906, 9.473, 4.511], [0.331, 0.513, 1.72], [4.63, 0.606, 4.756], [5.25, 1.075, 10.194], [7.537, 1.665, 5.733], [3.649, 3.083, 8.576], [5.225, 7.015, 1.139], [9.109, 3.982, 2.233], [3.737, 10.43, 2.0], [7.502, 10.435, 9.755], [7.924, 5.658, 0.366], [6.399, 8.756, 7.234], [6.058, 1.458, 2.388], [2.776, 1.184, 6.541], [1.162, 8.776, 5.075], [4.251, 8.74, 5.684], [8.209, 0.402, 1.789], [9.69, 4.516, 9.429], [1.744, 0.352, 3.807], [0.282, 2.135, 6.023], [1.003, 2.438, 8.658], [4.785, 6.273, 9.06], [7.138, 2.898, 0.689], [2.285, 10.366, 10.442], [8.991, 8.78, 8.126], [3.18, 7.483, 3.724], [3.928, 2.727, 2.823], [1.109, 3.479, 3.23], [0.088, 6.228, 7.074], [4.906, 6.107, 4.737], [2.105, 4.099, 6.628], [9.303, 0.984, 8.224], [2.81, 7.357, 0.055], [0.794, 6.276, 3.929], [6.363, 3.454, 8.394], [4.743, 8.951, 9.922], [2.788, 5.176, 1.812], [8.717, 8.13, 1.013], [10.126, 9.898, 10.165], [7.753, 6.164, 7.926], [4.766, 3.77, 0.417], [5.112, 3.224, 5.922], [8.799, 3.241, 7.274], [0.224, 5.805, 1.386], [9.704, 10.23, 5.913], [9.476, 9.185, 3.409], [9.721, 4.467, 4.658]], "Si": [[8.951, 10.094, 9.063], [4.421, 7.342, 10.229], [3.83, 7.248, 5.235]]}}, "run_times": ["melt and quench on the learned potential PET-MAD-S 1.6 (with VASP's single points, to correct its pressure), 6 runs (97 to 102 atoms): 2,749 to 6,643 s each on 4 vCPUs (AMD EPYC, Intel Xeon).", "r²SCAN+rVV10 relaxation in VASP, 6 runs (97 to 102 atoms): 281 to 419 s each on 16 vCPUs (AMD EPYC).", "r²SCAN response to a field in VASP, 4 runs (97 to 102 atoms): 435 to 976 s each on 16 vCPUs (AMD EPYC, Intel Xeon).", "r²SCAN+rVV10 force constants in VASP, 4 runs (97 to 102 atoms): 394 to 580 s each on 16 vCPUs (AMD EPYC).", "r²SCAN+rVV10 elastic constants in VASP, 6 runs (97 to 102 atoms): 552 to 990 s each on 16 vCPUs (AMD EPYC, Intel Xeon).", "HSE06 levels in VASP, 4 runs (97 to 102 atoms): 69 to 147 s each on 16 vCPUs (AMD EPYC, Intel Xeon).", "r²SCAN optical spectrum in VASP, 4 runs (97 to 102 atoms): 422 to 724 s each on 16 vCPUs (AMD EPYC)."]}